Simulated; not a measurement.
{"formula": "Ti3CN2", "space_group": "Immm", "property": "surface energy and work function", "of": {"face": "(0 1 1)", "terminations": ["N, with Ti at 0.64 Å and N at 1.28 Å beneath it as cut", "Ti, with C at 0.63 Å beneath it as cut"]}, "method": {"name": "r²SCAN on a slab", "program": "dft", "known_error": "In our r²SCAN tests, work functions were 0.2 eV too low on average and up to 0.7 (37 faces of 16 crystals), and five elements' mean surface energies within 21% of measurement; compounds' are untested."}, "notes": ["The surface stress is rough: in our test on one face of a metal, it went from 0.8 to 1.9 N/m with the mesh and the thickness.", "The cut breaks 46.4 Ti–Ti (3.00 to 3.04 Å), 26.5 Ti–N (2.13 to 2.15 Å) and 6.6 Ti–C (2.13 Å) bonds per nm², for the two new faces together.", "The slab's two sides differ, so its energy and stress are their means, and any pair of numbers is in the order of the terminations.", "The slab is bare and stoichiometric. A learned potential (PET-OMat) chose its cut and starting positions, from which r²SCAN relaxed it, with its middle held. A reconstruction may have been missed, and no other thickness was tried."], "structure": {"cell": {"a": 3.014, "b": 4.256, "c": 9.058}, "sites": [["Ti", "2a", 0, 0, 0], ["Ti", "4i", 0, 0, 0.336], ["C", "2d", 0.5, 0, 0.5], ["N", "4j", 0.5, 0, 0.1659]], "relaxed_in": "r²SCAN", "starting_structure": "a calculated one from the Alexandria database", "slab": {"atoms": 24, "thickness_A": 15.4, "surface_cell": {"a": 3.01, "b": 5.23, "gamma": 73.2}}}, "values": {"mean_surface_energy_J_per_m2": 2.81, "work_function_eV": [4.59, 3.18], "mean_tensile_surface_stress_averaged_over_directions_N_per_m": 0.8, "outer_atoms_move_out_from_slab_middle_A": [{"N": -0.2}, {"Ti": -0.15}]}, "ground_state": {"method": "r²SCAN", "program": "dft", "energy_above_hull_meV_per_atom": 0, "magnetic_order": "none"}, "notes_on_the_results": {"notes": ["Another cut of this face gives 2.75 J/m²."]}, "run_times": {"this_property": ["The learned potential PET-OMat, first guess at the structure, which DFT may not use (6 atoms): 8 s on 4 vCPUs (AMD EPYC).", "The learned potential PET-OMat, screening and relaxations of candidate slabs, 3 runs (at most 112 atoms): from 29 s (1 face) to 2.5 min (14 faces) on 16 vCPUs (AMD EPYC), summing to 3.7 min.", "r²SCAN relaxation in a fixed cell, 5 runs (cell with vacuum): from 12 s (18 atoms, 108 k-points, 4 steps) to 61 s (48 atoms, 42 k-points, 5 steps) on 16 vCPUs (AMD EPYC), summing to 2.8 min.", "r²SCAN single point, 8 runs: from 14 s (18 atoms, 234 k-points, cell with vacuum) to 77 s (48 atoms, 99 k-points, cell with vacuum) on 16 vCPUs (AMD EPYC), summing to 4.5 min.", "r²SCAN single point, 2 runs (6 atoms): 52 s (3,348 k-points) and 54 s (3,366 k-points) on 4 vCPUs (AMD EPYC).", "Together these used 3.0 vCPU-hours.", "These runs were for 5 cuts of its faces together."]}}